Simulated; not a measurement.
{"formula": "LaCeSe2F2", "space_group": "P4mm", "property": "magnetic ordering temperature, exchange couplings and magnons", "method": {"name": "r²SCAN fit to collinear orders' energies, with a classical Monte Carlo", "program": "The DFT code and UppASD 6.0.2", "known_error": "Our tests had too few crystals with such spins to give its error."}, "notes": ["These values belong to the calculated collinear order, which may well not be the real one, and another order would have others.", "The Curie–Weiss temperature is much rougher than an ordering temperature, and can have the wrong sign where couplings compete.", "With the same couplings, quantum spins S would have mean-field and Curie–Weiss temperatures (S + 1)/S times as large as these classical ones.", "The remaining notes are on the crystal's structure and ground state.", "r²SCAN leaves the 4f electron of trivalent Ce at the Fermi level, which can make an insulator a metal. A partly filled 4f shell has several states in r²SCAN, and a calculation can end in one that is up to 0.1 eV per atom above the lowest.", "Beside the open 4f shell of trivalent Ce, Eu or Yb, the gap in r²SCAN usually opens at the 4f levels, and was 4 to 8 times too narrow in our tests on five oxides.", "r²SCAN can choose the wrong magnetic order, or give one to a crystal that really has none."], "caution": "Some of these results are doubtful; see the notes after them.", "values": {"curie_temperature_K": null}, "structure": {"cell": {"a": 4.127, "c": 7.169}, "sites": [["La", "1a", 0, 0, 0], ["Ce", "1b", 0.5, 0.5, 0.4367], ["Se", "1a", 0, 0, 0.5643], ["Se", "1b", 0.5, 0.5, 0.8654], ["F", "2c", 0.5, 0, 0.2176]], "relaxed_in": "r²SCAN", "starting_structure": "a calculated one from the Open Quantum Materials Database"}, "ground_state": {"method": "r²SCAN", "program": "dft", "energy_above_hull_meV_per_atom": 4, "magnetic_order": "ferromagnetic", "kind_of_order_is_decided_in_this_method": false}, "notes_on_the_results": {"notes": ["Those differ slightly, which adds to the error of any difference between the runs, and can by itself fail a check.", "The fit is too poor for any of the figures below to be given as a value. Such a misfit comes from couplings of more than two spins, from orbitals that are filled differently in different orders, or from longer couplings than could be fitted.", "The couplings are from the energies of collinear orders, with the relaxed crystal held. 16 runs were made, in cells of up to 24 atoms, of which 1 is left out, for moments that changed their sizes or directions. The k-meshes have 36 to 75 points.", "They are fitted to E = −Σ J e·e over pairs of unit vectors, so a positive J favours parallel spins. There are 5 couplings, out to 8.3 Å, which take in those of longer bonds. Of the couplings, 2 are too small to tell from none, and taken as none. The fit misses the energies by 13 meV per spin, where those energies span 95 meV per spin. The spins are Ce 1.0 μB, by the orders' net moments. Spin–orbit coupling is left out, and the functional describes the f moments of Ce badly, so what follows may be far from the truth.", "The chief couplings in meV, each with the first atom's number of such neighbours: Ce–Ce −12.3 (4 at 4.13 Å), +35.3 (2 at 7.17 Å), −9.1 (8 at 8.27 Å).", "All of one atom's couplings add up to: Ce −51.7 meV.", "Cooled in UppASD, the model ends in another collinear order, 120 meV per spin below this order. In that state the Ce–Ce pairs at 4.13 Å that are parallel in this order have a mean cosine of −1.00, and the Ce–Ce pairs at 8.27 Å that are parallel in this order have a mean cosine of −1.00.", "In a classical Monte Carlo (UppASD) the cooled state orders at 579 K, against 747 K in mean field. That state isn't the collinear order that was calculated. The Curie–Weiss temperature is −200 K for these classical spins.", "The remaining notes are on the crystal's structure and ground state.", "The magnetic order is undecided, since the lowest states are too close to rank with confidence."]}, "run_times": {"this_property": ["r²SCAN single point, 10 runs (12 atoms, spin-polarised): from 63 s to 9.3 min (both of those: 72 k-points) on 4 vCPUs (Intel Xeon), summing to 28 min.", "r²SCAN single point, 5 runs (24 atoms, spin-polarised): from 78 s to 4.6 min (both of those: 48 k-points) on 16 vCPUs (Intel Xeon), summing to 14 min.", "r²SCAN single point (24 atoms, 36 k-points, spin-polarised): 22 s on 16 vCPUs (Intel Xeon).", "UppASD, classical Heisenberg Monte Carlo temperature scan with the model's ground state (1 spin and 7 couplings per cell, supercells of some thousands of spins): 17 s on 16 vCPUs (Intel Xeon).", "Together these used 5.8 vCPU-hours."]}}